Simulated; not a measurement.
{"formula": "Sc2InC", "space_group": "R-3m", "property": "Bader charges", "method": {"name": "r²SCAN, with Bader's analysis of the density", "program": "our DFT code", "known_error": "In our tests on over 100 crystals, our DFT code's and VASP's mean charges of an element differed by 0.01 e in the median, and by about 0.3 e at most, in perchlorates, where our DFT code's match a calculation with all the electrons."}, "notes": ["A Bader charge is not an oxidation state: in a salt it's usually smaller, and in an alloy it also counts how the atoms share the space.", "Our own script averages the atoms' charges, and gives any maximum of the density on a bond between two like atoms of a non-metal or metalloid to those atoms.", "Electrons between the atoms, as in an electride, count as an atom's unless the density has a maximum there."], "values": {"mean_charges_e": {"Sc": 1.64, "In": -1.04, "C": -2.24}, "mean_basin_volumes_Å3": {"Sc": 11.2, "In": 33.6, "C": 18.0}}, "structure": {"cell": {"a": 3.344, "c": 22.954}, "sites": [["Sc", "6c", 0, 0, 0.22], ["In", "3a", 0, 0, 0], ["C", "3b", 0, 0, 0.5]], "relaxed_in": "r²SCAN", "starting_structure": "a calculated one from the Alexandria database"}, "ground_state": {"method": "r²SCAN", "program": "our DFT code", "energy_above_hull_meV_per_atom": 6, "magnetic_order": "none"}, "run_times": {"this_property": ["Our DFT code, r²SCAN single point with Bader charges (4 atoms, 3,200 k-points): 17 s on 4 vCPUs (AMD EPYC)."]}}